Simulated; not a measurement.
{"formula": "NaB3O5", "space_group": "Pna2_1", "property": "effective masses", "method": {"name": "r²SCAN without spin–orbit coupling or phonons, as the bare bands' conductivity masses, averaged over each edge's carriers at 300 K", "program": "The DFT code and BoltzTraP2 26.3.1", "known_error": "We have no test on bands as narrow as its holes', whose masses depend strongly on the functional, and whose real carriers often hop as small polarons, while in our tests the electrons' masses of 12 semiconductors were 8% off HSE06's."}, "notes": ["A carrier's mass is the harmonic mean over directions.", "The distance to the next band is the least at one k-point, among the states within 0.1 eV of the edge.", "Coordinates of k are in the reciprocal axes of the conventional cell.", "The remaining notes are on the crystal's structure and ground state.", "The gap in r²SCAN is typically 20 to 30% too narrow, by our tests."], "values": {"electron_mass_mₑ": 0.58, "electron_masses_by_direction_mₑ": {"along c": 0.56, "along b": 0.59, "along a": 0.6}, "electron_density_of_states_mass_mₑ": 0.58, "effective_density_of_conduction_states_at_300_K_per_cm3": 1.1e+19, "conduction_bottom_at": "Γ", "distance_to_the_next_conduction_band_eV": 0.88, "hole_mass_mₑ": 16, "hole_masses_by_direction_mₑ": {"along c": 8.3, "along b": 28, "along a": 33}, "hole_density_of_states_mass_mₑ": 18, "effective_density_of_valence_states_at_300_K_per_cm3": 2e+21, "valence_top_at": "zone-boundary point k = (0, 0.5, 0)", "distance_to_the_next_valence_band_eV": 0.0}, "structure": {"cell": {"a": 9.095, "b": 7.864, "c": 4.892}, "sites": [["Na", "4a", 0.0865, 0.0702, 0], ["B", "4a", 0.0006, 0.3538, 0.3346], ["B", "4a", 0.163, 0.7494, 0.1845], ["B", "4a", 0.1898, 0.4536, 0.0079], ["O", "4a", 0.0481, 0.7793, 1.001], ["O", "4a", 0.0818, 0.5045, 0.8052], ["O", "4a", 0.126, 0.3246, 0.1906], ["O", "4a", 0.181, 0.8815, 0.3655], ["O", "4a", 0.2385, 0.601, 0.1776]], "relaxed_in": "r²SCAN", "starting_structure": "a calculated one from the Open Quantum Materials Database"}, "ground_state": {"method": "r²SCAN", "program": "dft", "energy_above_hull_meV_per_atom": 5, "magnetic_order": "none"}, "notes_on_the_results": {"notes": ["Two bands meet at the valence top, to within 5 meV."]}, "run_times": {"this_property": ["r²SCAN single point with band energies, 5 runs (36 atoms, 45 k-points): from 10 s (bands at 36 k-points) to 64 s (bands at 320 k-points) on 16 vCPUs, summing to 2.6 min.", "r²SCAN single point with band energies (36 atoms, 45 k-points, bands at 1 k-point): 23 s on 4 vCPUs (AMD EPYC).", "BoltzTraP2, band interpolation and Boltzmann transport (36 atoms, 7 bands, 323 irreducible k-points): 4 s on 4 vCPUs (Intel Xeon).", "Together these used 44 vCPU-minutes."]}}